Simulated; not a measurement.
{"formula": "PbV2O6", "space_group": "C2/m", "property": "electronic permittivity and Born charges", "method": {"name": "HSE06 perturbation theory, with the ions held, on the structure from r²SCAN+rVV10", "program": "dft", "known_error": "In our tests of HSE06 on 19 crystals without moments, the electronic permittivity was typically 2% from the measured one, and at worst 35% too low."}, "notes": ["The indices and the reflectance, at normal incidence, hold well below the gap and above the vibrations, and the polarisability is by Clausius and Mossotti's relation. A single permittivity is a mean over directions, and the single index and the reflectance follow from the mean electronic permittivity. The principal indices are listed lowest first, and the birefringence is their spread.", "Tensors have x along a and y in the plane of a and b, and a Born tensor is that of the atom at its site's listed position, with a row for each direction of the field. An element's sites are numbered in the structure's order.", "The structure's stability wasn't tested in HSE06.", "The values leave out spin–orbit coupling.", "The remaining notes are on the crystal's structure and ground state.", "In our tests on thirteen oxides of pentavalent V, the gap in r²SCAN was from 13% narrower than the measured one to 30% wider, and more often wider."], "caution": "The crystal's structure or ground state is in some doubt; see the notes after the results.", "structure": {"cell": {"a": 15.473, "b": 3.656, "c": 9.349, "beta": 111.14}, "sites": [["Pb", "4i", 0.1243, 0, 0.2201], ["V", "4i", 0.1645, 0, 0.6324], ["V", "4i", 0.395, 0, 0.1535], ["O", "4i", 0.0934, 0, 0.4549], ["O", "4i", 0.11, 0, 0.7928], ["O", "4i", 0.2735, 0, 0.6345], ["O", "4i", 0.3332, 0, 0.3057], ["O", "4i", 0.3325, 0, 0.9711], ["O", "4i", 0.4934, 0, 0.83]], "relaxed_in": "r²SCAN+rVV10", "starting_structure": "a calculated one from the Materials Project"}, "values": {"electronic_permittivity": 4.77, "refractive_index": 2.18, "principal_refractive_indices": [2.119, 2.198, 2.234], "birefringence": 0.115, "reflectance_below_the_gap": 0.138, "electronic_polarisability_Å3_per_formula_unit": 16.4, "electronic_permittivity_tensor": [[4.97, 0, 0.11], [0, 4.83, 0], [0.11, 0, 4.51]], "born_charges_e": [{"site": "Pb", "mean": 3.71, "tensor": [[3.55, 0, 0.83], [0, 3.88, 0], [-0.67, 0, 3.71]]}, {"site": "V1", "mean": 4.79, "tensor": [[4.8, 0, -0.7], [0, 5.48, 0], [0.87, 0, 4.07]]}, {"site": "V2", "mean": 4.91, "tensor": [[5.02, 0, -0.39], [0, 5.67, 0], [0.68, 0, 4.04]]}, {"site": "O1", "mean": -1.83, "tensor": [[-0.77, 0, -0.34], [0, -0.64, 0], [-0.21, 0, -4.07]]}, {"site": "O2", "mean": -2.59, "tensor": [[-1.73, 0, 1.3], [0, -4.68, 0], [0.66, 0, -1.37]]}, {"site": "O3", "mean": -2.29, "tensor": [[-3.85, 0, -0.85], [0, -2.04, 0], [-0.93, 0, -0.99]]}, {"site": "O4", "mean": -2.5, "tensor": [[-1.75, 0, 1.11], [0, -4.5, 0], [0.7, 0, -1.24]]}, {"site": "O5", "mean": -1.78, "tensor": [[-0.69, 0, -0.36], [0, -1.17, 0], [-0.22, 0, -3.49]]}, {"site": "O6", "mean": -2.42, "tensor": [[-4.59, 0, -0.61], [0, -2.0, 0], [-0.88, 0, -0.66]]}]}, "ground_state": {"method": "r²SCAN+rVV10", "program": "dft", "energy_above_hull_meV_per_atom": 12, "magnetic_order": "none"}, "notes_on_the_results": {"notes": ["Light that passes straight through the layers has indices of 2.198 and 2.228, which differ by 0.031.", "The remaining notes are on the crystal's structure and ground state.", "The crystal lies 12 meV per atom above another structure of this formula, one built by analogy with a form of PbNb₂O₆, in space group R-3."]}, "run_times": {"this_property": ["HSE06 single point (18 atoms, 24 k-points): 15 s on 16 vCPUs (AMD EPYC).", "HSE06 DFPT permittivity and Born charges with their ground state (18 atoms, 24 k-points, further k-points of its own for the field's response): 73 s on 16 vCPUs (AMD EPYC).", "Together these used 23 vCPU-minutes."]}}